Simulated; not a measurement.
{"material": "amorphous Al₀.₇Pr₀.₃O₁.₅ on 4H-SiC", "family": "amorphous insulators on GaN and silicon carbide", "design": {"channel": "4H-SiC", "host": "Al", "guest": "Pr", "share": 0.3, "nitrogen": 0}, "what": "one periodic stack of amorphous Al₀.₇Pr₀.₃O₁.₅ and 4H-SiC(0001), with two interfaces", "formula": "Al28Pr12C120H24O72Si120", "method": "Quenched from the melt with the learned potential PET-MAD, and partly relaxed in r²SCAN (our DFT code) with the channel's inner planes held. The barriers use this stack's line-up, HSE06 edges for the channel, and dielectric-dependent PBE0 edges for the vibrating glass. The channel is two mirrored halves, whose backs are capped with hydrogen and face each other across a gap.", "check_against_measurements": {"summary": "Barriers for holes were compared with 18 photoemission values from three groups, mostly of simple oxides on GaN. A change of insulator within one group's values was 0.63 eV off, against 1.03 eV for predicting no change, but among the metal oxides alone it was hardly better than predicting no change. Barriers for electrons failed the same check (1.6 eV off, no better than no change), and oxynitrides, the interface's own dipole and the other properties are unchecked.", "properties": {"barrier for holes": {"bar": "missed, with an error in a change of 0.63 eV, where 0.5 was allowed and predicting no change gives 1.03", "least_change_taken_as_resolved": "0.65 eV"}}, "failed": {"barrier for electrons": "an error in a change of 1.63 eV, against a bar of 0.50 and 1.60 for predicting no change"}}, "known_limit": "Against 12 measured cases on GaN and SiC, ten of this method's conduction edges were within about 0.8 eV, as often high as low. MgO's was about 3 eV too low, and that of an oxide of Al and Ti 1.5 eV too high. So a change in the barrier for electrons between insulators was no better than predicting none. Where our DFT code holds a lanthanide's 4f shell in the core, it uses pslibrary's PAW files with an added f projector. That projector was set by agreement with VASP, so a repeat in VASP isn't wholly independent.", "caveats": ["The learned potential treated Pr as La. DFT has Pr with its 4f shell in the core, so the edges leave out any 4f levels.", "By our own rule, a cell is partly crystallised if its cations' strongest Bragg peak is over half a perfect crystal's. Glassy ones have 0.15 to 0.4 of it, and some lie between.", "The hybrid's gaps of these glasses can miss those of real films by about 2 eV either way. Silica's is 9.9 eV against a measured 8.9 (Afanas'ev and Stesmans, 2000), and MgO's barriers on GaN are 2.3 eV for holes and 0.1 for electrons, against a measured 1.2 and 2.8 (Supardan and colleagues, 2019)."], "against_photoemission": "This very pair wasn't compared. In the check's Al₂O₃ on 4H-SiC, the insulator's conduction edge over the channel's valence edge is 0.82 eV below one group's measured value, and the barrier for holes is 0.71 eV above one group's measured value. This design may miss by another amount.", "quench_ps": 13.8, "partly_crystallised": false, "strongest_bragg_peak_of_the_cations": 0.348, "barriers_ev": {"electrons": 0.578, "holes": 2.682}, "r2scan_gap_at_one_k_point_ev": 3.096, "largest_force_left_ev_angstrom": 0.048, "structure_from_learned_potential": {"lattice_angstrom": [[9.228, 5.328, 0.0], [-9.228, 5.328, 0.0], [0.0, 0.0, 44.08]], "sites_fractional": [["Si", 0.9932, 0.4937, 0.6204], ["Si", 0.1658, 0.8306, 0.6224], ["Si", 0.0002, 0.9999, 0.6223], ["Si", 0.1617, 0.3271, 0.6211], ["Si", 0.334, 0.6664, 0.6203], ["Si", 0.3342, 0.163, 0.6211], ["Si", 0.4957, 0.4986, 0.6221], ["Si", 0.6605, 0.8297, 0.6224], ["Si", 0.4977, 0.9994, 0.6212], ["Si", 0.6669, 0.3336, 0.6229], ["Si", 0.8272, 0.6613, 0.6233], ["Si", 0.8319, 0.1634, 0.6229], ["C", 0.1642, 0.664, 0.608], ["C", 0.3305, 0.9958, 0.6069], ["C", 0.1665, 0.1634, 0.6071], ["C", 0.3294, 0.4965, 0.6074], ["C", 0.499, 0.8338, 0.6068], ["C", 0.4994, 0.3332, 0.6082], ["C", 0.6635, 0.6648, 0.6082], ["C", 0.8307, 0.9965, 0.6086], ["C", 0.6667, 0.1662, 0.6086], ["C", 0.8299, 0.4993, 0.6071], ["C", 0.9971, 0.8299, 0.6096], ["C", 0.9961, 0.3282, 0.6071], ["Si", 0.1663, 0.6666, 0.5647], ["Si", 0.3325, 0.9989, 0.5643], ["Si", 0.1666, 0.166, 0.5645], ["Si", 0.3326, 0.4991, 0.5645], ["Si", 0.5001, 0.8337, 0.5643], ["Si", 0.5001, 0.3337, 0.565], ["Si", 0.6662, 0.6663, 0.5649], ["Si", 0.8327, 0.9994, 0.5651], ["Si", 0.6671, 0.1669, 0.5651], ["Si", 0.8322, 0.5, 0.5646], ["Si", 0.9994, 0.8326, 0.5653], ["Si", 0.9989, 0.3319, 0.5644], ["C", 0.1667, 0.5, 0.5504], ["C", 0.3333, 0.8333, 0.5504], ["C", 0.1667, 1.0, 0.5504], ["C", 0.3333, 0.3333, 0.5504], ["C", 0.5, 0.6667, 0.5504], ["C", 0.5, 0.1667, 0.5504], ["C", 0.6667, 0.5, 0.5504], ["C", 0.8333, 0.8333, 0.5504], ["C", 0.6667, 1.0, 0.5504], ["C", 0.8333, 0.3333, 0.5504], ["C", 0.0, 0.6667, 0.5504], ["C", 0.0, 0.1667, 0.5504], ["Si", 0.1667, 0.5, 0.5074], ["Si", 0.3333, 0.8333, 0.5074], ["Si", 0.1667, 1.0, 0.5074], ["Si", 0.3333, 0.3333, 0.5074], ["Si", 0.5, 0.6667, 0.5074], ["Si", 0.5, 0.1667, 0.5074], ["Si", 0.6667, 0.5, 0.5074], ["Si", 0.8333, 0.8333, 0.5074], ["Si", 0.6667, 1.0, 0.5074], ["Si", 0.8333, 0.3333, 0.5074], ["Si", 0.0, 0.6667, 0.5074], ["Si", 0.0, 0.1667, 0.5074], ["C", 0.1667, 0.6667, 0.4931], ["C", 0.3333, 0.0, 0.4931], ["C", 0.1667, 0.1667, 0.4931], ["C", 0.3333, 0.5, 0.4931], ["C", 0.5, 0.8333, 0.4931], ["C", 0.5, 0.3333, 0.4931], ["C", 0.6667, 0.6667, 0.4931], ["C", 0.8333, 0.0, 0.4931], ["C", 0.6667, 0.1667, 0.4931], ["C", 0.8333, 0.5, 0.4931], ["C", 0.0, 0.8333, 0.4931], ["C", 0.0, 0.3333, 0.4931], ["Si", 0.1667, 0.6667, 0.4503], ["Si", 0.3333, 0.0, 0.4503], ["Si", 0.1667, 0.1667, 0.4503], ["Si", 0.3333, 0.5, 0.4503], ["Si", 0.5, 0.8333, 0.4503], ["Si", 0.5, 0.3333, 0.4503], ["Si", 0.6667, 0.6667, 0.4503], ["Si", 0.8333, 0.0, 0.4503], ["Si", 0.6667, 0.1667, 0.4503], ["Si", 0.8333, 0.5, 0.4503], ["Si", 0.0, 0.8333, 0.4503], ["Si", 0.0, 0.3333, 0.4503], ["C", 1.0, 0.5, 0.4362], ["C", 0.1667, 0.8333, 0.4362], ["C", 0.0, 0.0, 0.4362], ["C", 0.1667, 0.3333, 0.4362], ["C", 0.3333, 0.6667, 0.4362], ["C", 0.3333, 0.1667, 0.4362], ["C", 0.5, 0.5, 0.4362], ["C", 0.6667, 0.8333, 0.4362], ["C", 0.5, 1.0, 0.4362], ["C", 0.6667, 0.3333, 0.4362], ["C", 0.8333, 0.6667, 0.4362], ["C", 0.8333, 0.1667, 0.4362], ["Si", 1.0, 0.5, 0.3932], ["Si", 0.1667, 0.8333, 0.3932], ["Si", 0.0, 0.0, 0.3932], ["Si", 0.1667, 0.3333, 0.3932], ["Si", 0.3333, 0.6667, 0.3932], ["Si", 0.3333, 0.1667, 0.3932], ["Si", 0.5, 0.5, 0.3932], ["Si", 0.6667, 0.8333, 0.3932], ["Si", 0.5, 1.0, 0.3932], ["Si", 0.6667, 0.3333, 0.3932], ["Si", 0.8333, 0.6667, 0.3932], ["Si", 0.8333, 0.1667, 0.3932], ["C", 0.1667, 0.6667, 0.3789], ["C", 0.3333, 0.0, 0.3789], ["C", 0.1667, 0.1667, 0.3789], ["C", 0.3333, 0.5, 0.3789], ["C", 0.5, 0.8333, 0.3789], ["C", 0.5, 0.3333, 0.3789], ["C", 0.6667, 0.6667, 0.3789], ["C", 0.8333, 0.0, 0.3789], ["C", 0.6667, 0.1667, 0.3789], ["C", 0.8333, 0.5, 0.3789], ["C", 0.0, 0.8333, 0.3789], ["C", 0.0, 0.3333, 0.3789], ["H", 0.1667, 0.6667, 0.3546], ["H", 0.3333, 0.0, 0.3546], ["H", 0.1667, 0.1667, 0.3546], ["H", 0.3333, 0.5, 0.3546], ["H", 0.5, 0.8333, 0.3546], ["H", 0.5, 0.3333, 0.3546], ["H", 0.6667, 0.6667, 0.3546], ["H", 0.8333, 0.0, 0.3546], ["H", 0.6667, 0.1667, 0.3546], ["H", 0.8333, 0.5, 0.3546], ["H", 0.0, 0.8333, 0.3546], ["H", 0.0, 0.3333, 0.3546], ["Si", 0.9967, 0.5021, 0.0013], ["Si", 0.1721, 0.836, 0.9987], ["Si", 0.0027, 0.0009, 0.9986], ["Si", 0.1689, 0.3441, 0.9978], ["Si", 0.337, 0.673, 0.0017], ["Si", 0.3399, 0.1784, 0.9973], ["Si", 0.5004, 0.507, 0.0016], ["Si", 0.6706, 0.8371, 0.002], ["Si", 0.5051, 0.0023, 0.9984], ["Si", 0.6694, 0.3379, 0.001], ["Si", 0.8337, 0.6688, 0.0029], ["Si", 0.8347, 0.1662, 0.9987], ["C", 0.1675, 0.6683, 0.0143], ["C", 0.3373, 0.0063, 0.0118], ["C", 0.1686, 0.1726, 0.0116], ["C", 0.3336, 0.5044, 0.0148], ["C", 0.5035, 0.8374, 0.0149], ["C", 0.5023, 0.3397, 0.0144], ["C", 0.6675, 0.6704, 0.0158], ["C", 0.8372, 0.0028, 0.0145], ["C", 0.669, 0.1684, 0.0134], ["C", 0.8346, 0.5033, 0.0162], ["C", 0.0049, 0.8365, 0.0137], ["C", 0.999, 0.3352, 0.0131], ["Si", 0.1665, 0.6669, 0.0573], ["Si", 0.3341, 0.0016, 0.0559], ["Si", 0.1671, 0.1679, 0.0558], ["Si", 0.3329, 0.5002, 0.0574], ["Si", 0.5007, 0.8343, 0.0575], ["Si", 0.4999, 0.334, 0.0571], ["Si", 0.6664, 0.6671, 0.0581], ["Si", 0.8343, 0.0008, 0.0572], ["Si", 0.667, 0.1665, 0.0566], ["Si", 0.8335, 0.5003, 0.0581], ["Si", 0.0016, 0.8344, 0.0569], ["Si", 0.9996, 0.3331, 0.0566], ["C", 0.1667, 0.5, 0.0713], ["C", 0.3333, 0.8333, 0.0713], ["C", 0.1667, 1.0, 0.0713], ["C", 0.3333, 0.3333, 0.0713], ["C", 0.5, 0.6667, 0.0713], ["C", 0.5, 0.1667, 0.0713], ["C", 0.6667, 0.5, 0.0713], ["C", 0.8333, 0.8333, 0.0713], ["C", 0.6667, 1.0, 0.0713], ["C", 0.8333, 0.3333, 0.0713], ["C", 0.0, 0.6667, 0.0713], ["C", 0.0, 0.1667, 0.0713], ["Si", 0.1667, 0.5, 0.1142], ["Si", 0.3333, 0.8333, 0.1142], ["Si", 0.1667, 1.0, 0.1142], ["Si", 0.3333, 0.3333, 0.1142], ["Si", 0.5, 0.6667, 0.1142], ["Si", 0.5, 0.1667, 0.1142], ["Si", 0.6667, 0.5, 0.1142], ["Si", 0.8333, 0.8333, 0.1142], ["Si", 0.6667, 1.0, 0.1142], ["Si", 0.8333, 0.3333, 0.1142], ["Si", 0.0, 0.6667, 0.1142], ["Si", 0.0, 0.1667, 0.1142], ["C", 0.1667, 0.6667, 0.1285], ["C", 0.3333, 0.0, 0.1285], ["C", 0.1667, 0.1667, 0.1285], ["C", 0.3333, 0.5, 0.1285], ["C", 0.5, 0.8333, 0.1285], ["C", 0.5, 0.3333, 0.1285], ["C", 0.6667, 0.6667, 0.1285], ["C", 0.8333, 0.0, 0.1285], ["C", 0.6667, 0.1667, 0.1285], ["C", 0.8333, 0.5, 0.1285], ["C", 0.0, 0.8333, 0.1285], ["C", 0.0, 0.3333, 0.1285], ["Si", 0.1667, 0.6667, 0.1714], ["Si", 0.3333, 0.0, 0.1714], ["Si", 0.1667, 0.1667, 0.1714], ["Si", 0.3333, 0.5, 0.1714], ["Si", 0.5, 0.8333, 0.1714], ["Si", 0.5, 0.3333, 0.1714], ["Si", 0.6667, 0.6667, 0.1714], ["Si", 0.8333, 0.0, 0.1714], ["Si", 0.6667, 0.1667, 0.1714], ["Si", 0.8333, 0.5, 0.1714], ["Si", 0.0, 0.8333, 0.1714], ["Si", 0.0, 0.3333, 0.1714], ["C", 1.0, 0.5, 0.1855], ["C", 0.1667, 0.8333, 0.1855], ["C", 0.0, 0.0, 0.1855], ["C", 0.1667, 0.3333, 0.1855], ["C", 0.3333, 0.6667, 0.1855], ["C", 0.3333, 0.1667, 0.1855], ["C", 0.5, 0.5, 0.1855], ["C", 0.6667, 0.8333, 0.1855], ["C", 0.5, 1.0, 0.1855], ["C", 0.6667, 0.3333, 0.1855], ["C", 0.8333, 0.6667, 0.1855], ["C", 0.8333, 0.1667, 0.1855], ["Si", 1.0, 0.5, 0.2285], ["Si", 0.1667, 0.8333, 0.2285], ["Si", 0.0, 0.0, 0.2285], ["Si", 0.1667, 0.3333, 0.2285], ["Si", 0.3333, 0.6667, 0.2285], ["Si", 0.3333, 0.1667, 0.2285], ["Si", 0.5, 0.5, 0.2285], ["Si", 0.6667, 0.8333, 0.2285], ["Si", 0.5, 1.0, 0.2285], ["Si", 0.6667, 0.3333, 0.2285], ["Si", 0.8333, 0.6667, 0.2285], ["Si", 0.8333, 0.1667, 0.2285], ["C", 0.1667, 0.6667, 0.2428], ["C", 0.3333, 0.0, 0.2428], ["C", 0.1667, 0.1667, 0.2428], ["C", 0.3333, 0.5, 0.2428], ["C", 0.5, 0.8333, 0.2428], ["C", 0.5, 0.3333, 0.2428], ["C", 0.6667, 0.6667, 0.2428], ["C", 0.8333, 0.0, 0.2428], ["C", 0.6667, 0.1667, 0.2428], ["C", 0.8333, 0.5, 0.2428], ["C", 0.0, 0.8333, 0.2428], ["C", 0.0, 0.3333, 0.2428], ["H", 0.1667, 0.6667, 0.2671], ["H", 0.3333, 0.0, 0.2671], ["H", 0.1667, 0.1667, 0.2671], ["H", 0.3333, 0.5, 0.2671], ["H", 0.5, 0.8333, 0.2671], ["H", 0.5, 0.3333, 0.2671], ["H", 0.6667, 0.6667, 0.2671], ["H", 0.8333, 0.0, 0.2671], ["H", 0.6667, 0.1667, 0.2671], ["H", 0.8333, 0.5, 0.2671], ["H", 0.0, 0.8333, 0.2671], ["H", 0.0, 0.3333, 0.2671], ["O", 0.1791, 0.3846, 0.9616], ["O", 0.5516, 0.9472, 0.7717], ["Pr", 0.305, 0.37, 0.8628], ["Al", 0.4829, 0.653, 0.6804], ["O", 0.1118, 0.7827, 0.8572], ["O", 0.8159, 0.8008, 0.7557], ["Al", 0.97, 0.5909, 0.7463], ["Pr", 0.1455, 0.597, 0.6898], ["Al", 0.0035, 0.9996, 0.8152], ["Al", 0.2103, 0.2294, 0.7778], ["Al", 0.3475, 0.1291, 0.8326], ["O", 0.4395, 0.6307, 0.8541], ["Pr", 0.6151, 0.8198, 0.8135], ["O", 0.6756, 0.3437, 0.6596], ["O", 0.7503, 0.7798, 0.9114], ["O", 0.6848, 0.8335, 0.9638], ["O", 0.8133, 0.6555, 0.966], ["O", 0.9691, 0.6679, 0.9188], ["O", 0.9044, 0.0719, 0.9086], ["O", 0.458, 0.3253, 0.8275], ["O", 0.5004, 0.2578, 0.9041], ["Al", 0.666, 0.4181, 0.891], ["O", 0.0815, 0.0689, 0.7596], ["O", 0.1875, 0.1589, 0.8158], ["Al", 0.829, 0.0326, 0.8717], ["Al", 0.8314, 0.6832, 0.7868], ["Al", 0.0228, 0.3087, 0.7448], ["O", 0.1796, 0.5743, 0.9185], ["O", 0.5731, 0.4139, 0.7095], ["O", 0.979, 0.51, 0.9633], ["O", 0.1186, 0.7649, 0.739], ["O", 0.5916, 0.2151, 0.7529], ["O", 0.3598, 0.2113, 0.961], ["Al", 0.5628, 0.3623, 0.7481], ["Al", 0.6752, 0.6696, 0.9443], ["Al", 0.3337, 0.9904, 0.6792], ["O", 0.4879, 0.5082, 0.6598], ["O", 0.347, 0.6706, 0.6574], ["O", 0.2943, 0.9807, 0.8077], ["Al", 0.3186, 0.5344, 0.9379], ["Pr", 0.3203, 0.3082, 0.6964], ["Al", 0.9873, 0.1529, 0.6805], ["O", 0.6005, 0.5351, 0.8725], ["O", 0.635, 0.8168, 0.6596], ["O", 0.9539, 0.9935, 0.8537], ["O", 0.3457, 0.4087, 0.9148], ["O", 0.8372, 0.1507, 0.661], ["O", 0.1952, 0.6768, 0.8093], ["Pr", 0.2687, 0.693, 0.8693], ["Pr", 0.0256, 0.8807, 0.8936], ["O", 0.2648, 0.0884, 0.8708], ["O", 0.3431, 0.1504, 0.6579], ["Al", 0.6258, 0.4827, 0.8356], ["O", 0.8158, 0.651, 0.6611], ["O", 0.9078, 0.5679, 0.7835], ["O", 0.468, 0.7101, 0.9152], ["O", 0.0041, 0.0118, 0.6599], ["Pr", 0.6465, 0.9883, 0.698], ["Pr", 0.9827, 0.8469, 0.701], ["O", 0.052, 0.4848, 0.7432], ["Al", 0.6887, 0.2175, 0.8445], ["O", 0.6833, 0.3535, 0.9649], ["O", 0.1458, 0.3049, 0.658], ["O", 0.0796, 0.2713, 0.7115], ["Pr", 0.0082, 0.4311, 0.8123], ["Pr", 0.3452, 0.702, 0.7508], ["Al", 0.8927, 0.003, 0.7548], ["O", 0.9864, 0.9857, 0.9615], ["O", 0.9814, 0.4827, 0.6568], ["O", 0.5025, 0.1051, 0.8526], ["Al", 0.1025, 0.6619, 0.9403], ["Pr", 0.9631, 0.3225, 0.9137], ["O", 0.854, 0.9943, 0.7963], ["O", 0.2359, 0.038, 0.7069], ["O", 0.1798, 0.8203, 0.9618], ["O", 0.5017, 0.6583, 0.7739], ["Al", 0.4605, 0.3512, 0.9349], ["O", 0.7447, 0.2228, 0.8071], ["O", 0.9987, 0.8341, 0.8043], ["O", 0.1768, 0.8356, 0.6608], ["O", 0.8136, 0.1879, 0.8652], ["O", 0.8743, 0.5672, 0.7123], ["O", 0.6611, 0.8796, 0.8654], ["O", 0.3701, 0.2776, 0.7564], ["O", 0.8429, 0.1611, 0.7523], ["Al", 0.8115, 0.5052, 0.9424], ["O", 0.3942, 0.9043, 0.7114], ["O", 0.1212, 0.4343, 0.8584], ["O", 0.3726, 0.9141, 0.9061], ["O", 0.648, 0.5036, 0.9257], ["Al", 0.4353, 0.843, 0.9361], ["O", 0.7224, 0.3988, 0.8519], ["Pr", 0.3196, 0.0107, 0.7529], ["Al", 0.5901, 0.7066, 0.8842], ["Al", 0.8398, 0.99, 0.9443], ["O", 0.841, 0.1469, 0.9614], ["O", 0.8799, 0.0013, 0.7116], ["Al", 0.4134, 0.0817, 0.8886], ["O", 0.8022, 0.3938, 0.91], ["O", 0.5143, 0.9845, 0.9619], ["O", 0.5905, 0.7412, 0.7148], ["O", 0.4987, 0.53, 0.9637], ["O", 0.6655, 0.5361, 0.7625], ["O", 0.1335, 0.3423, 0.7779], ["O", 0.4896, 0.0028, 0.6585], ["Al", 0.7301, 0.4864, 0.6852], ["Al", 0.1433, 0.8094, 0.8177], ["O", 0.7105, 0.6492, 0.8171], ["Al", 0.63, 0.6694, 0.7471], ["Al", 0.6806, 0.1357, 0.7722], ["O", 0.3445, 0.6855, 0.9639], ["O", 0.3325, 0.5499, 0.7083]]}, "structure_after_r2scan": {"lattice_angstrom": [[9.228, 5.328, 0.0], [-9.228, 5.328, 0.0], [0.0, 0.0, 44.08]], "sites_fractional": [["Si", 0.9943, 0.4933, 0.6209], ["Si", 0.1657, 0.8298, 0.6222], ["Si", 0.0002, 0.9982, 0.6221], ["Si", 0.1616, 0.3256, 0.6213], ["Si", 0.3336, 0.6655, 0.6203], ["Si", 0.3345, 0.1626, 0.6211], ["Si", 0.4951, 0.4972, 0.6221], ["Si", 0.6599, 0.8282, 0.6223], ["Si", 0.4982, 0.999, 0.6213], ["Si", 0.667, 0.3339, 0.6232], ["Si", 0.8276, 0.6613, 0.6233], ["Si", 0.8318, 0.1623, 0.6232], ["C", 0.1643, 0.6634, 0.6079], ["C", 0.3308, 0.9953, 0.6069], ["C", 0.1667, 0.1624, 0.6071], ["C", 0.329, 0.4955, 0.6075], ["C", 0.4988, 0.8332, 0.6067], ["C", 0.4994, 0.3325, 0.6082], ["C", 0.6634, 0.6637, 0.6083], ["C", 0.8306, 0.9954, 0.6086], ["C", 0.667, 0.1662, 0.6089], ["C", 0.8307, 0.4989, 0.6073], ["C", 0.9973, 0.8291, 0.6094], ["C", 0.9962, 0.3275, 0.6074], ["Si", 0.1663, 0.6664, 0.5647], ["Si", 0.3326, 0.9988, 0.5644], ["Si", 0.1667, 0.1658, 0.5646], ["Si", 0.3323, 0.4987, 0.5646], ["Si", 0.5, 0.8337, 0.5643], ["Si", 0.5002, 0.3337, 0.565], ["Si", 0.6662, 0.666, 0.565], ["Si", 0.8326, 0.9991, 0.5652], ["Si", 0.6673, 0.167, 0.5652], ["Si", 0.8324, 0.4999, 0.5648], ["Si", 0.9994, 0.8323, 0.5653], ["Si", 0.9989, 0.3318, 0.5647], ["C", 0.1667, 0.5, 0.5504], ["C", 0.3333, 0.8333, 0.5504], ["C", 0.1667, 1.0, 0.5504], ["C", 0.3333, 0.3333, 0.5504], ["C", 0.5, 0.6667, 0.5504], ["C", 0.5, 0.1667, 0.5504], ["C", 0.6667, 0.5, 0.5504], ["C", 0.8333, 0.8333, 0.5504], ["C", 0.6667, 1.0, 0.5504], ["C", 0.8333, 0.3333, 0.5504], ["C", 0.0, 0.6667, 0.5504], ["C", 0.0, 0.1667, 0.5504], ["Si", 0.1667, 0.5, 0.5074], ["Si", 0.3333, 0.8333, 0.5074], ["Si", 0.1667, 1.0, 0.5074], ["Si", 0.3333, 0.3333, 0.5074], ["Si", 0.5, 0.6667, 0.5074], ["Si", 0.5, 0.1667, 0.5074], ["Si", 0.6667, 0.5, 0.5074], ["Si", 0.8333, 0.8333, 0.5074], ["Si", 0.6667, 1.0, 0.5074], ["Si", 0.8333, 0.3333, 0.5074], ["Si", 0.0, 0.6667, 0.5074], ["Si", 0.0, 0.1667, 0.5074], ["C", 0.1667, 0.6667, 0.4931], ["C", 0.3333, 0.0, 0.4931], ["C", 0.1667, 0.1667, 0.4931], ["C", 0.3333, 0.5, 0.4931], ["C", 0.5, 0.8333, 0.4931], ["C", 0.5, 0.3333, 0.4931], ["C", 0.6667, 0.6667, 0.4931], ["C", 0.8333, 0.0, 0.4931], ["C", 0.6667, 0.1667, 0.4931], ["C", 0.8333, 0.5, 0.4931], ["C", 0.0, 0.8333, 0.4931], ["C", 0.0, 0.3333, 0.4931], ["Si", 0.1667, 0.6667, 0.4503], ["Si", 0.3333, 0.0, 0.4503], ["Si", 0.1667, 0.1667, 0.4503], ["Si", 0.3333, 0.5, 0.4503], ["Si", 0.5, 0.8333, 0.4503], ["Si", 0.5, 0.3333, 0.4503], ["Si", 0.6667, 0.6667, 0.4503], ["Si", 0.8333, 0.0, 0.4503], ["Si", 0.6667, 0.1667, 0.4503], ["Si", 0.8333, 0.5, 0.4503], ["Si", 0.0, 0.8333, 0.4503], ["Si", 0.0, 0.3333, 0.4503], ["C", 1.0, 0.5, 0.4362], ["C", 0.1667, 0.8333, 0.4362], ["C", 0.0, 0.0, 0.4362], ["C", 0.1667, 0.3333, 0.4362], ["C", 0.3333, 0.6667, 0.4362], ["C", 0.3333, 0.1667, 0.4362], ["C", 0.5, 0.5, 0.4362], ["C", 0.6667, 0.8333, 0.4362], ["C", 0.5, 1.0, 0.4362], ["C", 0.6667, 0.3333, 0.4362], ["C", 0.8333, 0.6667, 0.4362], ["C", 0.8333, 0.1667, 0.4362], ["Si", 1.0, 0.5, 0.3932], ["Si", 0.1667, 0.8333, 0.3932], ["Si", 0.0, 0.0, 0.3932], ["Si", 0.1667, 0.3333, 0.3932], ["Si", 0.3333, 0.6667, 0.3932], ["Si", 0.3333, 0.1667, 0.3932], ["Si", 0.5, 0.5, 0.3932], ["Si", 0.6667, 0.8333, 0.3932], ["Si", 0.5, 1.0, 0.3932], ["Si", 0.6667, 0.3333, 0.3932], ["Si", 0.8333, 0.6667, 0.3932], ["Si", 0.8333, 0.1667, 0.3932], ["C", 0.1667, 0.6667, 0.3789], ["C", 0.3333, 0.0, 0.3789], ["C", 0.1667, 0.1667, 0.3789], ["C", 0.3333, 0.5, 0.3789], ["C", 0.5, 0.8333, 0.3789], ["C", 0.5, 0.3333, 0.3789], ["C", 0.6667, 0.6667, 0.3789], ["C", 0.8333, 0.0, 0.3789], ["C", 0.6667, 0.1667, 0.3789], ["C", 0.8333, 0.5, 0.3789], ["C", 0.0, 0.8333, 0.3789], ["C", 0.0, 0.3333, 0.3789], ["H", 0.1667, 0.6667, 0.3546], ["H", 0.3333, 0.0, 0.3546], ["H", 0.1667, 0.1667, 0.3546], ["H", 0.3333, 0.5, 0.3546], ["H", 0.5, 0.8333, 0.3546], ["H", 0.5, 0.3333, 0.3546], ["H", 0.6667, 0.6667, 0.3546], ["H", 0.8333, 0.0, 0.3546], ["H", 0.6667, 0.1667, 0.3546], ["H", 0.8333, 0.5, 0.3546], ["H", 0.0, 0.8333, 0.3546], ["H", 0.0, 0.3333, 0.3546], ["Si", 0.9963, 0.5009, 0.0012], ["Si", 0.1711, 0.8343, 0.9985], ["Si", 0.004, 0.0009, 0.9988], ["Si", 0.1682, 0.3422, 0.9979], ["Si", 0.3362, 0.6712, 0.0014], ["Si", 0.3392, 0.1764, 0.9973], ["Si", 0.4998, 0.5058, 0.001], ["Si", 0.6707, 0.8357, 0.0011], ["Si", 0.5046, 0.0006, 0.9978], ["Si", 0.6691, 0.3365, 0.0006], ["Si", 0.8327, 0.6673, 0.002], ["Si", 0.8353, 0.1678, 0.9991], ["C", 0.1673, 0.6671, 0.0142], ["C", 0.337, 0.0047, 0.0116], ["C", 0.1689, 0.1718, 0.0119], ["C", 0.3337, 0.5034, 0.0146], ["C", 0.5035, 0.8358, 0.0144], ["C", 0.5023, 0.3389, 0.0141], ["C", 0.6673, 0.6696, 0.0152], ["C", 0.8366, 0.0022, 0.0141], ["C", 0.6682, 0.1672, 0.0132], ["C", 0.8341, 0.5026, 0.0159], ["C", 0.0038, 0.8348, 0.0134], ["C", 0.9996, 0.3351, 0.0134], ["Si", 0.1664, 0.6665, 0.0571], ["Si", 0.3341, 0.0012, 0.0558], ["Si", 0.1671, 0.1678, 0.0559], ["Si", 0.333, 0.5, 0.0572], ["Si", 0.5008, 0.8339, 0.0572], ["Si", 0.5, 0.3341, 0.0568], ["Si", 0.6664, 0.6669, 0.0577], ["Si", 0.8339, 0.0005, 0.057], ["Si", 0.6666, 0.1662, 0.0565], ["Si", 0.8334, 0.5003, 0.0578], ["Si", 0.0012, 0.8338, 0.0567], ["Si", 0.9997, 0.3332, 0.0567], ["C", 0.1667, 0.5, 0.0713], ["C", 0.3333, 0.8333, 0.0713], ["C", 0.1667, 1.0, 0.0713], ["C", 0.3333, 0.3333, 0.0713], ["C", 0.5, 0.6667, 0.0713], ["C", 0.5, 0.1667, 0.0713], ["C", 0.6667, 0.5, 0.0713], ["C", 0.8333, 0.8333, 0.0713], ["C", 0.6667, 1.0, 0.0713], ["C", 0.8333, 0.3333, 0.0713], ["C", 0.0, 0.6667, 0.0713], ["C", 0.0, 0.1667, 0.0713], ["Si", 0.1667, 0.5, 0.1142], ["Si", 0.3333, 0.8333, 0.1142], ["Si", 0.1667, 1.0, 0.1142], ["Si", 0.3333, 0.3333, 0.1142], ["Si", 0.5, 0.6667, 0.1142], ["Si", 0.5, 0.1667, 0.1142], ["Si", 0.6667, 0.5, 0.1142], ["Si", 0.8333, 0.8333, 0.1142], ["Si", 0.6667, 1.0, 0.1142], ["Si", 0.8333, 0.3333, 0.1142], ["Si", 0.0, 0.6667, 0.1142], ["Si", 0.0, 0.1667, 0.1142], ["C", 0.1667, 0.6667, 0.1285], ["C", 0.3333, 0.0, 0.1285], ["C", 0.1667, 0.1667, 0.1285], ["C", 0.3333, 0.5, 0.1285], ["C", 0.5, 0.8333, 0.1285], ["C", 0.5, 0.3333, 0.1285], ["C", 0.6667, 0.6667, 0.1285], ["C", 0.8333, 0.0, 0.1285], ["C", 0.6667, 0.1667, 0.1285], ["C", 0.8333, 0.5, 0.1285], ["C", 0.0, 0.8333, 0.1285], ["C", 0.0, 0.3333, 0.1285], ["Si", 0.1667, 0.6667, 0.1714], ["Si", 0.3333, 0.0, 0.1714], ["Si", 0.1667, 0.1667, 0.1714], ["Si", 0.3333, 0.5, 0.1714], ["Si", 0.5, 0.8333, 0.1714], ["Si", 0.5, 0.3333, 0.1714], ["Si", 0.6667, 0.6667, 0.1714], ["Si", 0.8333, 0.0, 0.1714], ["Si", 0.6667, 0.1667, 0.1714], ["Si", 0.8333, 0.5, 0.1714], ["Si", 0.0, 0.8333, 0.1714], ["Si", 0.0, 0.3333, 0.1714], ["C", 1.0, 0.5, 0.1855], ["C", 0.1667, 0.8333, 0.1855], ["C", 0.0, 0.0, 0.1855], ["C", 0.1667, 0.3333, 0.1855], ["C", 0.3333, 0.6667, 0.1855], ["C", 0.3333, 0.1667, 0.1855], ["C", 0.5, 0.5, 0.1855], ["C", 0.6667, 0.8333, 0.1855], ["C", 0.5, 1.0, 0.1855], ["C", 0.6667, 0.3333, 0.1855], ["C", 0.8333, 0.6667, 0.1855], ["C", 0.8333, 0.1667, 0.1855], ["Si", 1.0, 0.5, 0.2285], ["Si", 0.1667, 0.8333, 0.2285], ["Si", 0.0, 0.0, 0.2285], ["Si", 0.1667, 0.3333, 0.2285], ["Si", 0.3333, 0.6667, 0.2285], ["Si", 0.3333, 0.1667, 0.2285], ["Si", 0.5, 0.5, 0.2285], ["Si", 0.6667, 0.8333, 0.2285], ["Si", 0.5, 1.0, 0.2285], ["Si", 0.6667, 0.3333, 0.2285], ["Si", 0.8333, 0.6667, 0.2285], ["Si", 0.8333, 0.1667, 0.2285], ["C", 0.1667, 0.6667, 0.2428], ["C", 0.3333, 0.0, 0.2428], ["C", 0.1667, 0.1667, 0.2428], ["C", 0.3333, 0.5, 0.2428], ["C", 0.5, 0.8333, 0.2428], ["C", 0.5, 0.3333, 0.2428], ["C", 0.6667, 0.6667, 0.2428], ["C", 0.8333, 0.0, 0.2428], ["C", 0.6667, 0.1667, 0.2428], ["C", 0.8333, 0.5, 0.2428], ["C", 0.0, 0.8333, 0.2428], ["C", 0.0, 0.3333, 0.2428], ["H", 0.1667, 0.6667, 0.2671], ["H", 0.3333, 0.0, 0.2671], ["H", 0.1667, 0.1667, 0.2671], ["H", 0.3333, 0.5, 0.2671], ["H", 0.5, 0.8333, 0.2671], ["H", 0.5, 0.3333, 0.2671], ["H", 0.6667, 0.6667, 0.2671], ["H", 0.8333, 0.0, 0.2671], ["H", 0.6667, 0.1667, 0.2671], ["H", 0.8333, 0.5, 0.2671], ["H", 0.0, 0.8333, 0.2671], ["H", 0.0, 0.3333, 0.2671], ["O", 0.1774, 0.38, 0.9616], ["O", 0.5465, 0.9367, 0.7717], ["Pr", 0.3055, 0.3621, 0.8624], ["Al", 0.4789, 0.648, 0.6804], ["O", 0.1098, 0.7681, 0.856], ["O", 0.816, 0.7844, 0.7539], ["Al", 0.9724, 0.5862, 0.7458], ["Pr", 0.1507, 0.6088, 0.6901], ["Al", 0.9951, 0.9861, 0.8149], ["Al", 0.2025, 0.2172, 0.7775], ["Al", 0.3406, 0.117, 0.8321], ["O", 0.4347, 0.6201, 0.8525], ["Pr", 0.609, 0.8056, 0.8124], ["O", 0.6743, 0.3469, 0.66], ["O", 0.7456, 0.7605, 0.9076], ["O", 0.6892, 0.8337, 0.9623], ["O", 0.8094, 0.651, 0.965], ["O", 0.9681, 0.6613, 0.9186], ["O", 0.8934, 0.0615, 0.9089], ["O", 0.4505, 0.3122, 0.8262], ["O", 0.4943, 0.2456, 0.9036], ["Al", 0.6596, 0.4065, 0.8906], ["O", 0.078, 0.0543, 0.7595], ["O", 0.1779, 0.1472, 0.8157], ["Al", 0.8182, 0.0198, 0.872], ["Al", 0.8277, 0.67, 0.787], ["Al", 0.0177, 0.3001, 0.7435], ["O", 0.1766, 0.566, 0.9184], ["O", 0.5744, 0.4235, 0.7108], ["O", 0.9781, 0.5063, 0.9631], ["O", 0.1235, 0.7586, 0.7381], ["O", 0.5835, 0.2031, 0.7522], ["O", 0.3572, 0.2066, 0.9611], ["Al", 0.5575, 0.3532, 0.7486], ["Al", 0.6732, 0.665, 0.9423], ["Al", 0.3345, 0.9893, 0.6791], ["O", 0.4852, 0.5041, 0.6598], ["O", 0.3461, 0.6698, 0.6574], ["O", 0.289, 0.971, 0.8067], ["Al", 0.3187, 0.5264, 0.9383], ["Pr", 0.3188, 0.3042, 0.6959], ["Al", 0.9867, 0.1462, 0.6803], ["O", 0.5851, 0.5157, 0.8714], ["O", 0.6324, 0.813, 0.6595], ["O", 0.9407, 0.9789, 0.8532], ["O", 0.3399, 0.398, 0.9143], ["O", 0.8363, 0.1469, 0.6613], ["O", 0.1973, 0.6682, 0.8072], ["Pr", 0.2651, 0.6804, 0.87], ["Pr", 0.0146, 0.8652, 0.8913], ["O", 0.2582, 0.0744, 0.8703], ["O", 0.3444, 0.1507, 0.6579], ["Al", 0.6186, 0.4693, 0.8346], ["O", 0.8173, 0.6538, 0.6612], ["O", 0.9114, 0.5606, 0.7832], ["O", 0.466, 0.6998, 0.9146], ["O", 0.0041, 0.0069, 0.6597], ["Pr", 0.646, 0.9796, 0.6974], ["Pr", 0.9833, 0.8434, 0.7008], ["O", 0.0506, 0.4774, 0.7402], ["Al", 0.6848, 0.2074, 0.844], ["O", 0.6829, 0.3494, 0.9646], ["O", 0.1457, 0.2997, 0.6581], ["O", 0.0817, 0.2549, 0.7122], ["Pr", 0.0086, 0.4217, 0.8122], ["Pr", 0.3476, 0.696, 0.7512], ["Al", 0.8896, 0.988, 0.7539], ["O", 0.9903, 0.9897, 0.9618], ["O", 0.9855, 0.4844, 0.6573], ["O", 0.4974, 0.0949, 0.8518], ["Al", 0.1024, 0.6573, 0.9402], ["Pr", 0.9608, 0.3167, 0.9135], ["O", 0.8457, 0.9772, 0.7947], ["O", 0.2361, 0.0367, 0.7063], ["O", 0.1777, 0.8157, 0.9617], ["O", 0.5004, 0.6426, 0.773], ["Al", 0.4557, 0.3411, 0.9342], ["O", 0.7439, 0.216, 0.8064], ["O", 0.9939, 0.8223, 0.8044], ["O", 0.1765, 0.834, 0.6608], ["O", 0.8089, 0.1786, 0.8652], ["O", 0.8758, 0.5707, 0.7121], ["O", 0.6493, 0.8694, 0.8644], ["O", 0.3635, 0.2672, 0.7557], ["O", 0.8353, 0.1522, 0.7503], ["Al", 0.8098, 0.5, 0.9418], ["O", 0.3934, 0.8996, 0.711], ["O", 0.1178, 0.4235, 0.8587], ["O", 0.3721, 0.9024, 0.9054], ["O", 0.642, 0.4932, 0.9251], ["Al", 0.4376, 0.8363, 0.9359], ["O", 0.716, 0.3875, 0.8513], ["Pr", 0.3174, 0.0051, 0.7523], ["Al", 0.584, 0.6949, 0.8826], ["Al", 0.8454, 0.9986, 0.9462], ["O", 0.8452, 0.1539, 0.9616], ["O", 0.8761, 0.9898, 0.7112], ["Al", 0.4086, 0.0695, 0.888], ["O", 0.7992, 0.3879, 0.9093], ["O", 0.515, 0.9801, 0.9613], ["O", 0.5872, 0.7347, 0.7148], ["O", 0.4965, 0.5292, 0.9629], ["O", 0.663, 0.5224, 0.7645], ["O", 0.1214, 0.3282, 0.7777], ["O", 0.4908, 0.0025, 0.6586], ["Al", 0.7302, 0.4899, 0.6853], ["Al", 0.1407, 0.7971, 0.8166], ["O", 0.7087, 0.6404, 0.8177], ["Al", 0.6278, 0.6527, 0.7457], ["Al", 0.6767, 0.1263, 0.7717], ["O", 0.3436, 0.6811, 0.9634], ["O", 0.3276, 0.5471, 0.708]]}, "definitions": "The barrier for holes is the channel's valence edge less the insulator's, and that for electrons is the insulator's conduction edge less the channel's. By our own rule, the glass's valence edge passes over one filled level for every 20 anions, which in oxides usually puts it 0.2 to 0.7 eV under the highest, and with nitrogen can put it further. Its conduction edge passes over up to as many empty levels that are spread over fewer than ten atoms.", "run_times": ["r²SCAN and HSE06 on the channel's crystal in our DFT code (8 atoms): 8 s on 16 vCPUs (Intel Xeon).", "melt, quench and vibrations of the glass with PET-MAD, 6 runs (110 atoms): 1,862 to 3,387 s each on 4 vCPUs (AMD EPYC).", "r²SCAN relaxation of the glass in our DFT code, 6 runs (110 atoms): 155 to 462 s each on 16 vCPUs (AMD EPYC, Intel Xeon).", "levels of the glass in our DFT code, once with HSE06 and twice with dielectric-dependent PBE0, 6 runs (110 atoms): 169 to 486 s each on 16 vCPUs (AMD EPYC, Intel Xeon).", "melt and quench of the insulator on the channel with PET-MAD, 10 runs (280 atoms): 655 to 1,604 s each on 16 vCPUs (AMD EPYC, Intel Xeon).", "r²SCAN relaxation of the stack in our DFT code, 10 runs (376 atoms): 203 to 529 s each on 16 vCPUs (Intel Xeon)."]}